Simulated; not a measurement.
{"formula": "NiIr5", "space_group": "Pmmn", "property": "Bader charges", "method": {"name": "r²SCAN, with Bader's analysis of the density", "program": "our DFT code", "known_error": "In our tests on over 100 crystals, our DFT code's and VASP's mean charges of an element differed by 0.01 e in the median, and by about 0.3 e at most, in perchlorates, where our DFT code's match a calculation with all the electrons."}, "notes": ["Sites are numbered by element in the order of the structure's list, and are given only where an element's atoms differ by 0.05 e or more.", "A Bader charge is not an oxidation state: in a salt it's usually smaller, and in an alloy it also counts how the atoms share the space.", "Our own script averages the atoms' charges, and gives any maximum of the density on a bond between two like atoms of a non-metal or metalloid to those atoms.", "Electrons between the atoms, as in an electride, count as an atom's unless the density has a maximum there.", "The values leave out spin–orbit coupling."], "caution": "The crystal's structure or ground state is in some doubt; see the notes after the results.", "structure": {"origin_choice": 2, "cell": {"a": 3.79, "b": 8.051, "c": 5.383}, "sites": [["Ni", "2a", 0.25, 0.25, 0.1274], ["Ir", "2a", 0.25, 0.25, 0.622], ["Ir", "4e", 0.25, 0.5814, 0.6261], ["Ir", "4e", 0.25, 0.5849, 0.1213]], "relaxed_in": "r²SCAN", "starting_structure": "a calculated one from the Alexandria database"}, "values": {"mean_charges_e": {"Ni": 0.34, "Ir": -0.07}, "charges_of_unlike_sites_e": {"Ir1": -0.08, "Ir2": -0.03, "Ir3": -0.1}, "mean_basin_volumes_Å3": {"Ni": 9.7, "Ir": 14.5}}, "ground_state": {"method": "r²SCAN", "program": "our DFT code", "energy_above_hull_meV_per_atom": 38, "magnetic_order": "antiferromagnetic", "kind_of_order_is_decided_in_this_method": false}, "notes_on_the_results": {"notes": ["The remaining notes are on the crystal's structure and ground state.", "The magnetic order is undecided, since the lowest states are too close to rank with confidence. DFT often gives a metal weak moments that the real one lacks, so this one's may not be real."]}, "run_times": {"this_property": ["Our DFT code, r²SCAN single point with Bader charges (24 atoms, 336 k-points, spin-polarised): 1.7 min on 16 vCPUs (AMD EPYC)."]}}